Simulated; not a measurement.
{"formula": "P2S7", "space_group": "P-1", "property": "dielectric response", "method": {"name": "r²SCAN perturbation theory for the field, and r²SCAN+rVV10 finite displacements for the vibrations, at 0 K", "program": "dft", "known_error": "In our tests against measurements, in r²SCAN, electronic permittivities of main-group and closed-shell compounds were typically 4% too high (65 crystals), and static ones under 20 were 4% off (85, mostly measured at room temperature)."}, "notes": ["The indices and the reflectance, at normal incidence, hold well below the gap and above the vibrations, and the polarisability is by Clausius and Mossotti's relation. A single permittivity is a mean over directions, and the single index and the reflectance follow from the mean electronic permittivity. The principal indices are listed lowest first, and the birefringence is their spread.", "Tensors have x along a and y in the plane of a and b, and a Born tensor is that of the atom at its site's listed position, with a row for each direction of the field. An element's sites are numbered in the structure's order.", "The listed frequencies are harmonic, at Γ and transverse, with each degenerate set given once. Stability away from Γ wasn't calculated.", "The remaining notes are on the crystal's structure and ground state.", "The gap in r²SCAN+rVV10 is typically 20 to 30% too narrow, by our tests."], "structure": {"cell": {"a": 6.018, "b": 6.497, "c": 11.102, "alpha": 82.86, "beta": 89.82, "gamma": 85.2}, "sites": [["P", "2i", 0.0546, 0.1703, 0.0644], ["P", "2i", 0.3698, 0.198, 0.5056], ["S", "2i", 0.1567, 0.8474, 0.087], ["S", "2i", 0.1489, 0.7716, 0.7863], ["S", "2i", 0.2426, 0.2507, 0.6774], ["S", "2i", 0.2836, 0.3618, 0.0487], ["S", "2i", 0.2728, 0.4318, 0.3891], ["S", "2i", 0.2834, 0.9, 0.472], ["S", "2i", 0.3747, 0.9915, 0.7872]], "relaxed_in": "r²SCAN+rVV10", "starting_structure": "a calculated one from the Materials Project"}, "values": {"static_permittivity": 6.14, "electronic_permittivity": 5.11, "ionic_permittivity": 1.04, "refractive_index": 2.26, "principal_refractive_indices": [2.093, 2.219, 2.454], "birefringence": 0.361, "reflectance_below_the_gap": 0.149, "electronic_polarisability_Å3_per_formula_unit": 29.6, "static_permittivity_tensor": [[5.25, 0.07, -0.6], [0.07, 7.06, -0.02], [-0.6, -0.02, 6.12]], "electronic_permittivity_tensor": [[4.63, 0.26, -0.36], [0.26, 5.79, -0.37], [-0.36, -0.37, 4.9]], "born_charges_e": [{"site": "P1", "mean": 2.57, "tensor": [[2.39, 0.85, -0.45], [1.63, 2.81, 0.4], [-0.01, 1.42, 2.52]]}, {"site": "P2", "mean": 2.52, "tensor": [[1.81, -1.3, -0.29], [-0.99, 3.27, -1.21], [-0.58, 0.12, 2.49]]}, {"site": "S1", "mean": -0.81, "tensor": [[-0.5, -0.09, -0.19], [-0.46, -0.69, -0.38], [-0.42, -0.86, -1.24]]}, {"site": "S2", "mean": -0.51, "tensor": [[-0.48, 0.01, 0.22], [-0.19, -0.44, -0.13], [0.39, -0.1, -0.61]]}, {"site": "S3", "mean": -0.58, "tensor": [[-0.39, 0.18, 0.21], [0.15, -0.53, 0.08], [0.1, 0, -0.83]]}, {"site": "S4", "mean": -1.42, "tensor": [[-1.6, -0.67, 0.14], [-1.08, -1.88, 0.18], [-0.01, -0.07, -0.77]]}, {"site": "S5", "mean": -1.29, "tensor": [[-0.53, 0.3, -0.11], [0.28, -2.09, 1.1], [-0.1, 0.57, -1.27]]}, {"site": "S6", "mean": -0.86, "tensor": [[-1.1, 0.78, 0.06], [0.66, -0.95, 0.22], [0.34, -0.4, -0.53]]}, {"site": "S7", "mean": 0.39, "tensor": [[0.4, -0.06, 0.42], [-0.01, 0.51, -0.26], [0.29, -0.68, 0.24]]}], "infrared_active_frequencies_cm-1": [43, 49, 85, 95, 122, 133, 142, 161, 172, 176, 207, 236, 265, 272, 360, 365, 404, 465, 487, 501, 532, 542, 669, 682], "permittivity_that_each_adds": [0.01, 0.0, 0.01, 0.02, 0.02, 0.08, 0.09, 0.0, 0.03, 0.1, 0.02, 0.0, 0.05, 0.0, 0.04, 0.02, 0.13, 0.0, 0.14, 0.03, 0.01, 0.01, 0.1, 0.13], "other_optical_frequencies_cm-1": [56, 68, 83, 94, 106, 121, 126, 160, 168, 175, 199, 226, 227, 246, 252, 268, 274, 366, 375, 400, 407, 427, 469, 520, 523, 692, 708], "highest_polar_longitudinal_frequency_cm-1": 707}, "ground_state": {"method": "r²SCAN+rVV10", "program": "dft", "energy_above_hull_meV_per_atom": 0, "magnetic_order": "none"}, "notes_on_the_results": {"notes": ["Of the 1.04 that the ions add to the mean permittivity, 0.14 comes from the vibration at 487 cm⁻¹ (kinetic energy 58% S and 42% P), 0.13 from that at 404 cm⁻¹ (82% S and 18% P) and 0.13 from that at 682 cm⁻¹ (56% P and 44% S). The polar vibrations' mean frequency, weighted by what each adds and taken over inverse squares, is 234 cm⁻¹. That leaves out those under 122 cm⁻¹, which together add only 0.04.", "The lowest optical vibration's kinetic energy is 78% S and 22% P, and the highest one's 62% P and 38% S.", "The structure's symmetry forbids piezoelectricity."]}, "run_times": {"this_property": ["r²SCAN+rVV10 finite-difference Γ-point phonons with their ground state (18 atoms, 40 k-points): 3.4 min on 16 vCPUs (AMD EPYC).", "r²SCAN DFPT permittivity and Born charges with their ground state (18 atoms, 40 k-points, further k-points of its own for the field's response): 15 s on 16 vCPUs (AMD EPYC).", "Together these used 59 vCPU-minutes."]}}